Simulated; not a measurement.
{"formula": "Mg4TeSe3", "space_group": "R3m", "property": "vacancy", "of": {"defect": "Se vacancy", "site": ["Se", "3a", 0, 0, 0.0611], "charge": 0}, "method": {"name": "r²SCAN+rVV10 supercell, relaxed in a fixed cell", "program": "dft", "known_error": "In 25 pure metals the vacancy's energy was 0.3 eV from the measured one on average and up to 1.1 eV off, and five vacancies other than O's in compounds with a gap were 0.2 to 1.1 eV too low; no alloy or metallic compound was checked, and of magnetic compounds only two oxides, whose O vacancies were 0.3 and 0.9 eV too high."}, "notes": ["It is in a supercell of 64 atoms that repeats every 11.3 Å.", "In the compound the chemical potential of Se is at most its element's, and wherever it is lower, the vacancy costs less by as much.", "Only the neutral defect was calculated, though in a crystal with a gap a charged one may cost less.", "An element's sites are numbered in the order in which the structure lists them.", "The values leave out spin–orbit coupling.", "The remaining notes are on the crystal's structure and ground state.", "The gap in r²SCAN+rVV10 is typically 20 to 30% too narrow, by our tests.", "With spin–orbit coupling a gap in r²SCAN+rVV10 is usually too narrow, so it needn't be nearer the real one than the gap without."], "values": {"formation_energy_with_its_atom_put_in_its_element_eV": 4.59, "the_same_with_no_atom_moved_eV": 4.9, "element_as": "trigonal Se (space group P3_121)", "change_of_net_moment_muB": 0.0}, "structure": {"cell": {"a": 4.278, "c": 42.023}, "sites": [["Mg", "3a", 0, 0, 0], ["Mg", "3a", 0, 0, 0.2403], ["Mg", "3a", 0, 0, 0.4936], ["Mg", "3a", 0, 0, 0.7467], ["Te", "3a", 0, 0, 0.3065], ["Se", "3a", 0, 0, 0.0611], ["Se", "3a", 0, 0, 0.5547], ["Se", "3a", 0, 0, 0.8078]], "relaxed_in": "r²SCAN+rVV10", "starting_structure": "a calculated one, made by putting other elements into a structure from the Materials Project or the Crystallography Open Database and relaxing it with the learned potential PET-OMat"}, "ground_state": {"method": "r²SCAN+rVV10", "program": "dft", "energy_above_hull_meV_per_atom": 37, "magnetic_order": "none"}, "notes_on_the_results": {"notes": ["Of the sites that DFT relaxed, the cheapest is Se1.", "Relaxing moves the nearest atoms: 4 Mg by 0.18 to 0.46 Å inwards.", "The crystal's gap in r²SCAN+rVV10 is 2.17 eV, and the vacancy leaves no level deep in it, and no free electrons or holes. Its filled levels lie in the valence band or near it, so any electrons that it frees lie that low, which doesn't rule out a deep donor.", "A learned potential (PET-OMat) gave DFT its first guesses, and found no other low minimum by pushing the atoms around this vacancy. From the undistorted crystal, DFT reached the same energy. Also relaxed: Se2, 0.05 eV higher (its largest move is Mg's 0.33 Å); Se3, 0.08 eV higher (its largest move is Mg's 0.37 Å)."]}, "run_times": {"this_property": ["The learned potential PET-OMat, relaxations of a supercell with a vacancy (63 atoms, 3 defect positions): 36 s on 16 vCPUs (AMD EPYC).", "r²SCAN+rVV10 relaxation in a fixed cell, 3 runs (4 k-points, 4 steps): from 5 s (64 atoms) to 5 s (63 atoms) on one H100 GPU, summing to 15 s.", "r²SCAN+rVV10 relaxation in a fixed cell, 4 runs (63 atoms, 4 k-points): from 20 s (4 steps) to 32 s (6 steps) on 16 vCPUs, summing to 1.7 min.", "r²SCAN+rVV10 single point, 20 runs: from 8 s (8 atoms, 32 k-points) to 4.4 min (63 atoms, 4 k-points, spin-polarised) on 4 vCPUs, summing to 40 min.", "Together these used 3.3 vCPU-hours and 15 s of an H100.", "Its runs, timed or not, include those on the perfect crystal, but not any shared ones behind its element's energy."]}}